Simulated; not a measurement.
{"formula": "CaCO3", "space_group": "Pnma", "property": "orbital make-up of the electronic states", "method": {"name": "r²SCAN, with Löwdin's projections of the states", "program": "our DFT code", "known_error": "In our tests on 61 crystals, our DFT code and VASP agreed within 0.05 eV on a centre and 1 point on a share nine times in ten, but another choice of orbitals often changes a share by 10 to 60% of itself, and typically moves a centre by 0.1 eV, or by 0.3 for an early metal's d and 0.7 for a metal's p."}, "notes": ["Our DFT code projects the states on free atoms' orbitals, made orthogonal by Löwdin's method, and our own script averages over energy, so counts and shares are approximate.", "A shell's centre is the mean energy of the middle 80% of its filled states, over all its element's atoms, and its marks are the means around their 10% and 90% points. Its count includes its share of the bonds, so a formally empty shell has one too.", "What a shell has below the lowest energy that is counted, as in the 2s bands of N, O and F, is left out, so its count can be short.", "Energies are from the valence-band top, and states are counted down to −12 eV. A shell may have gaps between its marks, so its centre is a mean and needn't be a level. Weight in a distant band can pull a mark far out, and the centre too.", "The shares of the highest filled and the lowest empty state are means over any states that are degenerate with them. Those within 0.3 eV can differ, since a flatter band nearby can outweigh that state.", "The rest of the states lies in shells that aren't named, such as most elements' outer s, or in no orbital, as between the atoms. Most metals' empty p shells aren't projected on, so their neighbours' counts and shares take in part of that weight.", "The empty d shell of Ca is projected on for the shares, and not for the counts.", "The d shell of Ca is wide enough to take in part of the neighbours' states, so its weight in the filled states can be too high.", "The remaining notes are on the crystal's structure and ground state.", "The gap in r²SCAN is typically 20 to 30% too narrow, by our tests."], "values": {"filled_shells": {"C 2p": {"electrons_per_atom": 1.4, "centre_eV": -6.1, "lower_mark_eV": -7.0, "upper_mark_eV": -4.9}, "O 2p": {"electrons_per_atom": 4.9, "centre_eV": -3.18, "lower_mark_eV": -7.0, "upper_mark_eV": -0.8}}, "shares_within_0.3_eV_of_the_valence_band_top_percent": {"O 2p": 97, "Ca 3d": 2, "the rest": 1}, "shares_within_0.3_eV_of_the_conduction_band_bottom_percent": {"C 2p": 46, "O 2p": 26, "Ca 3d": 21, "the rest": 7}, "shares_of_the_highest_filled_state_percent": {"O 2p": 99}, "shares_of_the_lowest_empty_state_percent": {"C 2p": 46, "O 2p": 23, "Ca 3d": 23, "the rest": 8}}, "structure": {"cell": {"a": 5.694, "b": 4.956, "c": 7.945}, "sites": [["Ca", "4c", 0.2404, 0.25, 0.0848], ["C", "4c", 0.0866, 0.25, 0.7377], ["O", "4c", 0.0972, 0.25, 0.5769], ["O", "8d", 0.0884, 0.0258, 0.8195]], "relaxed_in": "r²SCAN", "starting_structure": "a measured one from the Crystallography Open Database"}, "ground_state": {"method": "r²SCAN", "program": "our DFT code", "energy_above_hull_meV_per_atom": 0, "magnetic_order": "none"}, "run_times": {"this_property": ["Our DFT code, r²SCAN single point with density of states, 2 runs (20 atoms, 100 k-points, 770-point k-mesh for the density of states): 19 to 20 s each on 16 vCPUs (AMD EPYC).", "Of these, the runs added for the analysis of the shells (methods run: r²SCAN) used 5.1 vCPU-minutes.", "Of these, the runs added for the analysis of the band edges (methods run: r²SCAN) used 5.3 vCPU-minutes.", "A calculation may also rest on runs that weren't added for it."]}}